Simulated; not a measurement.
{"series": "On fluorinated α-Al₂O₃(0001), with 10.2 F per nm², one Al atom takes one HCOO after another", "what_changes": "their number", "about": "These values are gathered from the members' own records, and the series may have further members that aren't given here. A pair of members is compared in the methods that have both. The methods disagree on it if two put it in opposite orders, each by more than any stated margin, and it's otherwise too close to tell if one is within that margin. Signs are counted likewise. A percentage is null where the mean size is within the margin. Agreement between methods doesn't show that they're right.", "quantities": [{"quantity": "the energy to take up the last ligand from its acid, in eV", "methods_and_checks": ["A model of a step in thermal atomic layer etching. Materials and reagents are varied systematically, so this pair needn't be a known or workable etch. Each value is the energy of its equation's right side less the left, so a large positive one is a very unfavourable step. What isn't in square brackets is a gas. Each gas is the one written molecule, though some would condense or form dimers, as those of Al and Ga do strongly. Plane-wave PAW DFT, with no zero-point terms. Learned potentials proposed the structures, r²SCAN+rVV10 converged them, and any other method is a single point on those. RPBE has no dispersion term, so can put a state that dispersion binds, as it does a large adsorbed molecule, far too high. This sort missed our check against the temperatures at which chlorosilanes and TiCl₄ begin to etch fluoride powders, which tests only an order. Over 17 cases, the energy of an atom's whole removal from one flat face in r²SCAN+rVV10 put 28 of 38 like pairs (74%) in the measured order, where the mark was 75% and chance gives 50%. Those cases rest on seven slabs, and no other ligand or sort of surface was tested. With two or more ligands on the atom, one search alone can miss a far lower form. "], "members": [{"member": "1", "note": "[surface] + HCOOH → [Al with 1 HCOO] + HF. It starts from a rebuilt surface, 0.97 eV below the prepared one in r²SCAN+rVV10, in which the Al atom has moved 5.5 Å and has 3 F and 3 O as neighbours. Its own record lists a doubt.", "r²SCAN+rVV10": -0.94, "HSE06-D3(BJ)": -1.01, "rev-vdW-DF2": -0.85, "RPBE": -0.64, "ωB97M-V": -0.96}, {"member": "2", "note": "[Al with 1 HCOO] + HCOOH → [Al with 2 HCOO] + HF. It starts from a rebuilt surface, 0.97 eV below the prepared one in r²SCAN+rVV10, in which the Al atom has moved 5.5 Å and has 3 F and 3 O as neighbours. Its own record lists a doubt.", "r²SCAN+rVV10": -0.28, "HSE06-D3(BJ)": -0.32, "rev-vdW-DF2": -0.22, "RPBE": 0.18, "ωB97M-V": -0.34}, {"member": "3", "note": "[Al with 2 HCOO] + HCOOH → [Al with 3 HCOO] + HF. It starts from a rebuilt surface, 0.97 eV below the prepared one in r²SCAN+rVV10, in which the Al atom has moved 5.5 Å and has 3 F and 3 O as neighbours. Its own record lists a doubt.", "r²SCAN+rVV10": 0.28, "HSE06-D3(BJ)": 0.35, "rev-vdW-DF2": 0.39, "RPBE": 0.93, "ωB97M-V": 0.24}], "agreement": {"margin": 0.03, "all methods but RPBE": {"on_each_member's_sign": {"agree": 3, "disagree": 0}, "on_each_pair's_order": {"agree": 3, "disagree": 0}}, "all methods": {"on_each_member's_sign": {"agree": 2, "disagree": 1}, "on_each_pair's_order": {"agree": 3, "disagree": 0}}, "HSE06-D3(BJ) against r²SCAN+rVV10": {"on_each_member's_sign": {"agree": 3, "disagree": 0}, "on_each_pair's_order": {"agree": 3, "disagree": 0}, "mean_difference": -0.0133, "mean_absolute_difference_as_percent_of_the_mean_size": 12.0, "mean_absolute_difference_in_changes_between_members_as_percent_of_their_mean_size": 11.5}, "rev-vdW-DF2 against r²SCAN+rVV10": {"on_each_member's_sign": {"agree": 3, "disagree": 0}, "on_each_pair's_order": {"agree": 3, "disagree": 0}, "mean_difference": 0.0867, "mean_absolute_difference_as_percent_of_the_mean_size": 17.3, "mean_absolute_difference_in_changes_between_members_as_percent_of_their_mean_size": 4.1}, "ωB97M-V against r²SCAN+rVV10": {"on_each_member's_sign": {"agree": 3, "disagree": 0}, "on_each_pair's_order": {"agree": 3, "disagree": 0}, "mean_difference": -0.04, "mean_absolute_difference_as_percent_of_the_mean_size": 8.0, "mean_absolute_difference_in_changes_between_members_as_percent_of_their_mean_size": 3.3}, "RPBE against r²SCAN+rVV10": {"on_each_member's_sign": {"agree": 2, "disagree": 1}, "on_each_pair's_order": {"agree": 3, "disagree": 0}, "mean_difference": 0.47, "mean_absolute_difference_as_percent_of_the_mean_size": 94.0, "mean_absolute_difference_in_changes_between_members_as_percent_of_their_mean_size": 28.7}}}, {"quantity": "the energy for the atom to leave with its ligands, in eV", "methods_and_checks": ["A model of a step in thermal atomic layer etching. Materials and reagents are varied systematically, so this pair needn't be a known or workable etch. Each value is the energy of its equation's right side less the left, so a large positive one is a very unfavourable step. What isn't in square brackets is a gas. Each gas is the one written molecule, though some would condense or form dimers, as those of Al and Ga do strongly. Plane-wave PAW DFT, with no zero-point terms. Learned potentials proposed the structures, r²SCAN+rVV10 converged them, and any other method is a single point on those. RPBE has no dispersion term, so can put a state that dispersion binds, as it does a large adsorbed molecule, far too high. This sort missed our check against the temperatures at which chlorosilanes and TiCl₄ begin to etch fluoride powders, which tests only an order. Over 17 cases, the energy of an atom's whole removal from one flat face in r²SCAN+rVV10 put 28 of 38 like pairs (74%) in the measured order, where the mark was 75% and chance gives 50%. Those cases rest on seven slabs, and no other ligand or sort of surface was tested. With two or more ligands on the atom, one search alone can miss a far lower form. "], "members": [{"member": "1", "note": "[Al with 1 HCOO] → [vacancy] + AlF₂(HCOO). It starts from a rebuilt surface, 0.97 eV below the prepared one in r²SCAN+rVV10, in which the Al atom has moved 5.5 Å and has 3 F and 3 O as neighbours. Its own record lists a doubt.", "r²SCAN+rVV10": 5.04, "HSE06-D3(BJ)": 4.96, "rev-vdW-DF2": 4.47, "RPBE": 3.33, "ωB97M-V": 4.92}, {"member": "2", "note": "[Al with 2 HCOO] → [vacancy] + AlF(HCOO)₂. It starts from a rebuilt surface, 0.97 eV below the prepared one in r²SCAN+rVV10, in which the Al atom has moved 5.5 Å and has 3 F and 3 O as neighbours. Its own record lists a doubt.", "r²SCAN+rVV10": 5.44, "HSE06-D3(BJ)": 5.4, "rev-vdW-DF2": 4.88, "RPBE": 3.43, "ωB97M-V": 5.38}, {"member": "3", "note": "[Al with 3 HCOO] → [vacancy] + Al(HCOO)₃. It starts from a rebuilt surface, 0.97 eV below the prepared one in r²SCAN+rVV10, in which the Al atom has moved 5.5 Å and has 3 F and 3 O as neighbours. Its own record lists a doubt.", "r²SCAN+rVV10": 5.19, "HSE06-D3(BJ)": 5.12, "rev-vdW-DF2": 4.59, "RPBE": 2.78, "ωB97M-V": 5.17}], "agreement": {"margin": 0.03, "all methods but RPBE": {"on_each_member's_sign": {"agree": 3, "disagree": 0}, "on_each_pair's_order": {"agree": 3, "disagree": 0}}, "all methods": {"on_each_member's_sign": {"agree": 3, "disagree": 0}, "on_each_pair's_order": {"agree": 2, "disagree": 1}}, "HSE06-D3(BJ) against r²SCAN+rVV10": {"on_each_member's_sign": {"agree": 3, "disagree": 0}, "on_each_pair's_order": {"agree": 3, "disagree": 0}, "mean_difference": -0.0633, "mean_absolute_difference_as_percent_of_the_mean_size": 1.2, "mean_absolute_difference_in_changes_between_members_as_percent_of_their_mean_size": 10.0}, "rev-vdW-DF2 against r²SCAN+rVV10": {"on_each_member's_sign": {"agree": 3, "disagree": 0}, "on_each_pair's_order": {"agree": 3, "disagree": 0}, "mean_difference": -0.577, "mean_absolute_difference_as_percent_of_the_mean_size": 11.0, "mean_absolute_difference_in_changes_between_members_as_percent_of_their_mean_size": 10.0}, "ωB97M-V against r²SCAN+rVV10": {"on_each_member's_sign": {"agree": 3, "disagree": 0}, "on_each_pair's_order": {"agree": 3, "disagree": 0}, "mean_difference": -0.0667, "mean_absolute_difference_as_percent_of_the_mean_size": 1.3, "mean_absolute_difference_in_changes_between_members_as_percent_of_their_mean_size": 25.0}, "RPBE against r²SCAN+rVV10": {"on_each_member's_sign": {"agree": 3, "disagree": 0}, "on_each_pair's_order": {"agree": 2, "disagree": 1}, "mean_difference": -2.04, "mean_absolute_difference_as_percent_of_the_mean_size": 39.1, "mean_absolute_difference_in_changes_between_members_as_percent_of_their_mean_size": 175.0}}}, {"quantity": "the energy of the whole removal from this site, in eV", "methods_and_checks": ["A model of a step in thermal atomic layer etching. Materials and reagents are varied systematically, so this pair needn't be a known or workable etch. Each value is the energy of its equation's right side less the left, so a large positive one is a very unfavourable step. What isn't in square brackets is a gas. Each gas is the one written molecule, though some would condense or form dimers, as those of Al and Ga do strongly. Plane-wave PAW DFT, with no zero-point terms. Learned potentials proposed the structures, r²SCAN+rVV10 converged them, and any other method is a single point on those. RPBE has no dispersion term, so can put a state that dispersion binds, as it does a large adsorbed molecule, far too high. This sort missed our check against the temperatures at which chlorosilanes and TiCl₄ begin to etch fluoride powders, which tests only an order. Over 17 cases, the energy of an atom's whole removal from one flat face in r²SCAN+rVV10 put 28 of 38 like pairs (74%) in the measured order, where the mark was 75% and chance gives 50%. Those cases rest on seven slabs, and no other ligand or sort of surface was tested. With two or more ligands on the atom, one search alone can miss a far lower form. "], "members": [{"member": "1", "note": "[surface] + HCOOH → [vacancy] + AlF₂(HCOO) + HF. It starts from a rebuilt surface, 0.97 eV below the prepared one in r²SCAN+rVV10, in which the Al atom has moved 5.5 Å and has 3 F and 3 O as neighbours. Its own record lists a doubt.", "r²SCAN+rVV10": 4.1, "HSE06-D3(BJ)": 3.94, "rev-vdW-DF2": 3.63, "RPBE": 2.69, "ωB97M-V": 3.96}, {"member": "2", "note": "[surface] + 2 HCOOH → [vacancy] + AlF(HCOO)₂ + 2 HF. It starts from a rebuilt surface, 0.97 eV below the prepared one in r²SCAN+rVV10, in which the Al atom has moved 5.5 Å and has 3 F and 3 O as neighbours. Its own record lists a doubt.", "r²SCAN+rVV10": 4.22, "HSE06-D3(BJ)": 4.07, "rev-vdW-DF2": 3.81, "RPBE": 2.97, "ωB97M-V": 4.08}, {"member": "3", "note": "[surface] + 3 HCOOH → [vacancy] + Al(HCOO)₃ + 3 HF. It starts from a rebuilt surface, 0.97 eV below the prepared one in r²SCAN+rVV10, in which the Al atom has moved 5.5 Å and has 3 F and 3 O as neighbours. Its own record lists a doubt.", "r²SCAN+rVV10": 4.25, "HSE06-D3(BJ)": 4.13, "rev-vdW-DF2": 3.9, "RPBE": 3.24, "ωB97M-V": 4.12}], "agreement": {"margin": 0.03, "all methods but RPBE": {"on_each_member's_sign": {"agree": 3, "disagree": 0}, "on_each_pair's_order": {"agree": 2, "disagree": 0, "too_close_to_tell": 1}}, "all methods": {"on_each_member's_sign": {"agree": 3, "disagree": 0}, "on_each_pair's_order": {"agree": 2, "disagree": 0, "too_close_to_tell": 1}}, "HSE06-D3(BJ) against r²SCAN+rVV10": {"on_each_member's_sign": {"agree": 3, "disagree": 0}, "on_each_pair's_order": {"agree": 2, "disagree": 0, "too_close_to_tell": 1}, "mean_difference": -0.143, "mean_absolute_difference_as_percent_of_the_mean_size": 3.4, "mean_absolute_difference_in_changes_between_members_as_percent_of_their_mean_size": 26.7}, "rev-vdW-DF2 against r²SCAN+rVV10": {"on_each_member's_sign": {"agree": 3, "disagree": 0}, "on_each_pair's_order": {"agree": 2, "disagree": 0, "too_close_to_tell": 1}, "mean_difference": -0.41, "mean_absolute_difference_as_percent_of_the_mean_size": 9.8, "mean_absolute_difference_in_changes_between_members_as_percent_of_their_mean_size": 80.0}, "ωB97M-V against r²SCAN+rVV10": {"on_each_member's_sign": {"agree": 3, "disagree": 0}, "on_each_pair's_order": {"agree": 2, "disagree": 0, "too_close_to_tell": 1}, "mean_difference": -0.137, "mean_absolute_difference_as_percent_of_the_mean_size": 3.3, "mean_absolute_difference_in_changes_between_members_as_percent_of_their_mean_size": 6.7}, "RPBE against r²SCAN+rVV10": {"on_each_member's_sign": {"agree": 3, "disagree": 0}, "on_each_pair's_order": {"agree": 2, "disagree": 0, "too_close_to_tell": 1}, "mean_difference": -1.22, "mean_absolute_difference_as_percent_of_the_mean_size": 29.2, "mean_absolute_difference_in_changes_between_members_as_percent_of_their_mean_size": 266.7}}}]}